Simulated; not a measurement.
{"formula": "YAgTe2", "space_group": "P-42_1m", "property": "point defect", "of": {"defect": "interstitial H"}, "method": {"name": "HSE06 supercell at one k-point, with the atoms held where r²SCAN+rVV10 left them after a search in PBEsol, and corrected for its size", "program": "VASP 6.6.1, with our DFT code for the band gap and the permittivities, and pydefect 0.10.1 for the correction", "known_error": "Hydrogen's levels were 0.09 eV from measured ones on average in eight semiconductors."}, "notes": ["Charges from +1 to −1 were calculated, in a supercell of 48 atoms whose images lie 10.1 Å apart. There, at one mean-value k-point, away from Γ, VASP relaxed ten defect structures with PBEsol, and then, with r²SCAN+rVV10, the best at each charge that the defect held. A relaxation stops, often at its first step in the second functional, once it is predicted to gain under 4 meV more in the first or 8 meV in the second, and that gain is counted. One that runs out of steps may have up to 50 meV left. The size correction (after Kumagai and Oba) uses a static permittivity of 16.3 to 17.8 by axis.", "Only its likeliest places were calculated, so a lower one may have been missed. Only the nearest neighbours are listed, so longer bonds may be left out.", "The remaining notes are on the crystal's structure and ground state.", "r²SCAN+rVV10 puts Cu's and Ag's filled d levels too high, so such a compound's gap is typically 0.6 to 1.1 eV too narrow, and can close."], "caution": "The crystal's structure or ground state is in some doubt; see the notes after the results.", "values": {"host_band_gap_eV": 1.45, "stable_charges": [1, -1], "transition_levels": [{"charges": "+1/-1", "above_valence_band_eV": 0.71, "below_conduction_band_eV": 0.74}]}, "structure": {"cell": {"a": 7.114, "c": 4.633}, "sites": [["Ag", "2a", 0, 0, 0], ["Y", "2c", 0, 0.5, 0.2001], ["Te", "4e", 0.2026, 0.7026, 0.7129]], "relaxed_in": "r²SCAN+rVV10", "starting_structure": "a calculated one from the Materials Project"}, "ground_state": {"method": "r²SCAN+rVV10", "program": "our DFT code", "energy_above_hull_meV_per_atom": 2, "magnetic_order": "none"}, "notes_on_the_results": {"notes": ["VASP then ran HSE06 on three of the defect's structures and on the perfect cell, with the atoms held. Those are the states that were stable in r²SCAN or might become so, and the hybrid hasn't tested any other charge. The valence-band top is the perfect cell's highest level, moved by r²SCAN's step from its k-point to the true top, and the gap of 1.4 eV is HSE06's by our DFT code. These values leave out spin–orbit coupling, which narrows the ground state's gap by 0.03 eV.", "As the Fermi level rises through the gap, the defect's charge goes from +1 to −1. (+1/−1) lies 0.71 eV above the valence-band top and 0.74 eV below the conduction-band bottom. It takes more than one electron at once (negative U), and there the charge 0 lies 0.21 eV higher.", "Counting from the valence-band top, the study from r²SCAN+rVV10's energies, in the same gap, has (+1/−1) at 0.66 eV.", "At a charge of +1, it has 1 Te at 1.76 Å and 1 Ag at 2.00 Å. At a charge of −1, it has 1 Ag at 1.82 Å and 1 Y at 1.98 Å.", "The remaining notes are on the crystal's structure and ground state.", "Only estimates put some other structures of this formula higher, so one may still be lower. They rest on stored DFT results in our DFT code's r²SCAN, shifted by a fit to the scale of our DFT code's r²SCAN+rVV10. Only the shift depends on structures that a learned potential relaxed."]}, "run_times": {"this_property": ["Our DFT code, r²SCAN single point, 2 runs (8 atoms): 10 s (48 k-points) and 25 s (160 k-points) on 4 vCPUs.", "Our DFT code, r²SCAN single point with band energies, 5 runs (8 atoms): from 9 s (48 k-points, bands at 6 k-points) to 16 s (48 k-points, bands at 46 k-points) on 4 vCPUs, summing to 64 s.", "Our DFT code, HSE06 single point with band energies (8 atoms, 64 k-points, bands at 2 k-points): 65 s on 16 vCPUs (AMD EPYC).", "Our DFT code, r²SCAN DFPT Γ-point phonons, permittivity and Born charges with their ground state (8 atoms, 90 k-points, further k-points of its own for the field's response): 65 s on 16 vCPUs (AMD EPYC).", "pydefect, finite-size charge corrections, 12 runs: 2 to 3 s each on 4 vCPUs, summing to 26 s.", "Its runs, timed or not, include those on the perfect crystal, and the semilocal search for the defect's structures."]}}